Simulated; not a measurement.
{"material": "Ag(111) on TiAl-ended Ti₃AlC(001) (antiperovskite structure)", "family": "metal films on conducting carbides and nitrides", "design": {"metal": "Ag(111)", "substrate": "Ti3AlC(001):TiAl"}, "interface": "Ag(111) on TiAl-ended Ti₃AlC(001) (antiperovskite structure)", "metal_structure": "fcc", "model": "A clean film on a clean face, at 0 K. It is strained to a common cell with at least six of its atoms to a layer, and never to a smaller one or a multiple of that, even where the two lattices match, so it usually meets the face at many different sites. The work of adhesion is the work to part them, or twice the metal's surface energy if that is less. The contact angle follows from it by the Young–Dupré equation.", "method": "r²SCAN+rVV10 with PAW at 450 eV, in the DFT code. The learned potential PET-MAD searched for the face's reconstruction and the film's placing, and DFT relaxed the lowest that it found, with the ceramic's lower half held and the film's outer layers rigid. There is no dipole correction. Each material's crystal and surface energy, and an insulator's band edges, were calculated once beforehand, and aren't among this design's timed runs.", "check_against_measurements": {"summary": "The work of adhesion was compared with published wetting, mostly read at second hand (Samsonov 1980, Xiao 1996, Nicholas 1998, Frage 2002, and others). Nearly all is of liquid drops, whose works were divided by 0.78, the median ratio of the liquids' measured tensions to the calculated surface energies. Only six pairs on these crystals were scored, too few for a verdict. Changes between Ag, Cu, Co and Ni on TiN were 0.89 J/m² off, against 1.68 for predicting none. The one change of substrate was 2.7 J/m² off, against a single doubtful angle for Co on ZrN, so the least change is supported only for a change of metal. On TiN and TiC, Ag, Cu, Co and Sn came out 0.5 to 1.2 J/m² too high. Pairs that reacted in the laboratory or were disputed were left out, though some are allowed here, such as Co on TiC. The angle was not scored, and the height is unchecked. Those six are all on the rock salt structure. Two that were found later, Cu on Mo₂C and Ag on Ti₂SnC, were missed by 0.1 and 0.2 J/m². The second was calculated to wet fully, so its value is just twice silver's surface energy. The other structures are unchecked, as are films of Sb, Bi and compounds.", "properties": {"work of adhesion": {"bar": "missed, with an error in a change of 1.30 J/m² where at most 0.45 was allowed, on 4 independent changes where 8 were needed", "least_change_taken_as_resolved": "1.5 J/m²"}}}, "warnings": ["This face's ending names its highest atoms, or an ionic crystal's highest cation, which needn't make up its whole outer plane."], "work_of_adhesion_J_per_m2": 2.43, "work_to_part_J_per_m2": 2.43, "work_to_part_before_sides_relax_J_per_m2": 2.53, "work_to_part_by_PET_MAD_J_per_m2": 1.99, "given_back_as_sides_relax_J_per_m2": {"film": 0.09, "ceramic": 0.01}, "contact_angle_degrees": 16, "metal_surface_energy_J_per_m2": 1.24, "ceramic_surface_energy_mean_of_both_faces_J_per_m2": 2.25, "first_layer_above_highest_ceramic_atom_angstrom": 2.3, "first_layer_to_nearest_ceramic_atom": {"Ag–Ti": {"least_angstrom": 2.66, "mean_angstrom": 2.88, "film_atoms": 12, "film_atoms_near_the_least": 10, "near_means_within_angstrom": 0.35}, "Ag–Al": {"least_angstrom": 2.57, "mean_angstrom": 2.93, "film_atoms": 12, "film_atoms_near_the_least": 9, "near_means_within_angstrom": 0.35}, "Ag–C": {"least_angstrom": 4.59, "mean_angstrom": 4.72, "film_atoms": 12, "film_atoms_near_the_least": 10, "near_means_within_angstrom": 0.35}}, "in_the_top_angstrom_of_a_cell_of_the_bare_face": "1 Ti and 1 Al", "area_angstrom2": 86.5, "film_principal_strains": [0.0209, -0.0177], "angle_as_laid_between_film_shortest_in_plane_bond_and_face_shortest_repeat_degrees": 14.0, "k_mesh": [5, 2, 1], "crystals": ["Ti₃AlC is indexed in Pm-3m, with a = 4.160 Å, as DFT relaxed it. It started from the Materials Project's entry mp-3271, which PET-MAD relaxed first."], "structure_relaxed_by_PET_MAD": {"cell_angstrom": [[4.16, 4.16, 0.0], [-8.321, 12.481, 0.0], [0.0, 0.0, 26.943]], "elements": ["Ti", "Ti", "Ti", "Ti", "Ti", "Al", "Al", "Al", "Al", "Al", "Ti", "Ti", "Ti", "Ti", "Ti", "Ti", "Ti", "Ti", "Ti", "Ti", "C", "C", "C", "C", "C", "Ti", "Ti", "Ti", "Ti", "Ti", "Al", "Al", "Al", "Al", "Al", "Ti", "Ti", "Ti", "Ti", "Ti", "Ti", "Ti", "Ti", "Ti", "Ti", "C", "C", "C", "C", "C", "Ag", "Ag", "Ag", "Ag", "Ag", "Ag", "Ag", "Ag", "Ag", "Ag", "Ag", "Ag", "Ag", "Ag", "Ag", "Ag", "Ag", "Ag", "Ag", "Ag", "Ag", "Ag", "Ag", "Ag", "Ag", "Ag", "Ag", "Ag", "Ag", "Ag", "Ag", "Ag", "Ag", "Ag", "Ag", "Ag", "Ag", "Ag", "Ag", "Ag", "Ag", "Ag", "Ag", "Ag", "Ag", "Ag", "Ag", "Ag"], "positions_angstrom": [[-2.036, 6.214, 11.851], [-2.077, 10.356, 11.877], [-6.215, 10.418, 11.896], [2.03, 2.09, 11.88], [2.042, 6.3, 11.851], [-4.133, 8.263, 11.793], [-4.145, 12.501, 11.9], [4.1, 4.191, 11.785], [0.005, 4.172, 11.859], [-0.001, 8.337, 11.853], [-2.071, 8.315, 9.818], [-2.084, 12.477, 9.86], [-6.236, 12.483, 9.853], [2.067, 4.164, 9.823], [-2.077, 4.162, 9.826], [-4.161, 6.227, 9.819], [-4.162, 10.4, 9.852], [-4.167, 14.555, 9.859], [-0.009, 2.089, 9.819], [-0.003, 6.242, 9.826], [-2.079, 6.237, 9.808], [-2.081, 10.396, 9.824], [-6.243, 10.401, 9.834], [2.072, 2.083, 9.826], [2.073, 6.246, 9.809], [-2.08, 6.241, 7.746], [-2.08, 10.401, 7.746], [-6.241, 10.401, 7.746], [2.08, 2.08, 7.746], [2.08, 6.241, 7.746], [-4.16, 8.321, 7.746], [-4.16, 12.481, 7.746], [0.0, 0.0, 7.746], [-0.0, 4.16, 7.746], [-0.0, 8.321, 7.746], [-2.08, 8.321, 5.813], [-2.08, 12.481, 5.813], [-6.241, 12.481, 5.813], [2.08, 4.16, 5.813], [-2.08, 4.16, 5.813], [-4.16, 6.241, 5.815], [-4.16, 10.401, 5.815], [-4.16, 14.561, 5.815], [-0.0, 2.08, 5.815], [-0.0, 6.241, 5.815], [-2.08, 6.241, 5.5], [-2.08, 10.401, 5.5], [-6.24, 10.401, 5.5], [2.08, 2.08, 5.5], [2.08, 6.241, 5.5], [-4.414, 19.133, 14.109], [-3.704, 16.396, 14.303], [-11.424, 26.113, 14.344], [-8.656, 25.507, 14.291], [-8.004, 22.706, 14.104], [-7.25, 19.925, 14.27], [-2.327, 21.192, 14.125], [-1.635, 18.478, 14.534], [-9.295, 28.237, 14.31], [-6.569, 27.58, 14.503], [-5.903, 24.783, 14.093], [-5.107, 21.943, 14.285], [-3.96, 20.775, 16.665], [-3.31, 18.016, 16.727], [-10.906, 27.728, 16.701], [-8.143, 27.006, 16.757], [-7.425, 24.238, 16.629], [-6.739, 21.488, 16.663], [-6.058, 18.712, 16.604], [-1.193, 20.132, 16.736], [-8.806, 29.779, 16.789], [-10.183, 24.966, 16.766], [-5.332, 26.303, 16.678], [-4.669, 23.555, 16.668], [-3.476, 22.368, 19.09], [-2.782, 19.595, 19.09], [-2.089, 16.821, 19.09], [-7.636, 28.609, 19.09], [-6.943, 25.835, 19.09], [-6.249, 23.062, 19.09], [-5.556, 20.288, 19.09], [-4.862, 17.515, 19.09], [-4.169, 14.741, 19.09], [-9.716, 26.529, 19.09], [-9.023, 23.755, 19.09], [-8.329, 20.982, 19.09], [-4.4, 19.133, 21.443], [-3.707, 16.359, 21.443], [-11.334, 26.066, 21.443], [-8.56, 25.373, 21.443], [-7.867, 22.6, 21.443], [-7.174, 19.826, 21.443], [-2.32, 21.213, 21.443], [-1.626, 18.439, 21.443], [-9.254, 28.147, 21.443], [-6.48, 27.453, 21.443], [-5.787, 24.68, 21.443], [-5.094, 21.906, 21.443]]}, "structure_relaxed_by_DFT": {"cell_angstrom": [[4.16, 4.16, 0.0], [-8.321, 12.481, 0.0], [0.0, 0.0, 26.943]], "elements": ["Ti", "Ti", "Ti", "Ti", "Ti", "Al", "Al", "Al", "Al", "Al", "Ti", "Ti", "Ti", "Ti", "Ti", "Ti", "Ti", "Ti", "Ti", "Ti", "C", "C", "C", "C", "C", "Ti", "Ti", "Ti", "Ti", "Ti", "Al", "Al", "Al", "Al", "Al", "Ti", "Ti", "Ti", "Ti", "Ti", "Ti", "Ti", "Ti", "Ti", "Ti", "C", "C", "C", "C", "C", "Ag", "Ag", "Ag", "Ag", "Ag", "Ag", "Ag", "Ag", "Ag", "Ag", "Ag", "Ag", "Ag", "Ag", "Ag", "Ag", "Ag", "Ag", "Ag", "Ag", "Ag", "Ag", "Ag", "Ag", "Ag", "Ag", "Ag", "Ag", "Ag", "Ag", "Ag", "Ag", "Ag", "Ag", "Ag", "Ag", "Ag", "Ag", "Ag", "Ag", "Ag", "Ag", "Ag", "Ag", "Ag", "Ag", "Ag", "Ag"], "positions_angstrom": [[-2.042, 6.212, 11.885], [-2.068, 10.393, 11.896], [-6.21, 10.394, 11.922], [2.064, 2.1, 11.904], [2.043, 6.294, 11.888], [-4.119, 8.284, 11.751], [-4.147, 12.491, 11.826], [4.129, 4.196, 11.741], [0.006, 4.174, 11.815], [-0.002, 8.337, 11.805], [-2.062, 8.321, 9.806], [-2.082, 12.482, 9.831], [-6.234, 12.486, 9.836], [2.074, 4.169, 9.812], [-2.084, 4.165, 9.816], [-4.154, 6.238, 9.803], [-4.155, 10.406, 9.83], [-4.16, 14.558, 9.832], [-0.002, 2.101, 9.81], [0.001, 6.239, 9.814], [-2.077, 6.242, 9.819], [-2.074, 10.401, 9.829], [-6.238, 10.404, 9.834], [2.08, 2.088, 9.834], [2.079, 6.248, 9.82], [-2.08, 6.241, 7.746], [-2.08, 10.401, 7.746], [-6.241, 10.401, 7.746], [2.08, 2.08, 7.746], [2.08, 6.241, 7.746], [-4.16, 8.321, 7.746], [-4.16, 12.481, 7.746], [0.0, 0.0, 7.746], [0.0, 4.16, 7.746], [0.0, 8.321, 7.746], [-2.08, 8.321, 5.813], [-2.08, 12.481, 5.813], [-6.241, 12.481, 5.813], [2.08, 4.16, 5.813], [-2.08, 4.16, 5.813], [-4.16, 6.241, 5.815], [-4.16, 10.401, 5.815], [-4.16, 14.561, 5.815], [-0.0, 2.08, 5.815], [-0.0, 6.241, 5.815], [-2.08, 6.241, 5.5], [-2.08, 10.401, 5.5], [-6.24, 10.401, 5.5], [2.08, 2.08, 5.5], [2.08, 6.241, 5.5], [-4.439, 19.134, 14.059], [-3.758, 16.388, 14.258], [-11.484, 26.108, 14.282], [-8.721, 25.508, 14.234], [-8.057, 22.715, 14.029], [-7.299, 19.946, 14.236], [-2.366, 21.181, 14.074], [-1.684, 18.471, 14.518], [-9.342, 28.247, 14.254], [-6.632, 27.579, 14.468], [-5.95, 24.789, 14.02], [-5.13, 21.937, 14.273], [-3.955, 20.76, 16.597], [-3.32, 18.002, 16.661], [-10.908, 27.713, 16.605], [-8.151, 26.99, 16.677], [-7.423, 24.229, 16.527], [-6.74, 21.485, 16.598], [-6.063, 18.705, 16.506], [-1.194, 20.122, 16.664], [-8.802, 29.76, 16.704], [-10.184, 24.954, 16.678], [-5.335, 26.296, 16.588], [-4.672, 23.55, 16.601], [-3.46, 22.359, 18.948], [-2.767, 19.585, 18.948], [-2.074, 16.812, 18.948], [-7.621, 28.6, 18.948], [-6.927, 25.826, 18.948], [-6.234, 23.052, 18.948], [-5.541, 20.279, 18.948], [-4.847, 17.505, 18.948], [-4.154, 14.732, 18.948], [-9.701, 26.519, 18.948], [-9.008, 23.746, 18.948], [-8.314, 20.972, 18.948], [-4.385, 19.123, 21.301], [-3.692, 16.35, 21.301], [-11.319, 26.057, 21.301], [-8.545, 25.364, 21.301], [-7.852, 22.59, 21.301], [-7.158, 19.817, 21.301], [-2.305, 21.203, 21.301], [-1.611, 18.43, 21.301], [-9.239, 28.137, 21.301], [-6.465, 27.444, 21.301], [-5.772, 24.67, 21.301], [-5.078, 21.897, 21.301]]}, "run_times": ["search of a film's placings with PET-MAD (98 atoms): 33 s on 16 vCPUs (AMD EPYC).", "r²SCAN+rVV10 relaxation of a slab, 5 runs (48 to 98 atoms): 25 to 465 s each on 16 vCPUs (AMD EPYC, Intel Xeon)."]}